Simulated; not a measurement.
{"formula": "Cs3V2Br9", "space_group": "P6_3/mmc", "property": "band gap", "method": {"name": "HSE06, without phonons or spin–orbit coupling", "program": "dft", "known_error": "In our tests on 44 magnetic insulators of 3d metals, HSE06 missed the measured gap, mostly an edge of absorption, by 0.7 eV on average, and was usually too wide."}, "notes": ["The least direct gap is taken within one spin.", "HSE06's band edges were sought on its k-mesh, at points where the ground state's bands lie at or near their edges, and where its own levels pointed to a narrower gap. So a place that symmetry doesn't fix is usually taken from those bands, and is only rough.", "HSE06 can hold up moments and open a false gap in a compound that is really a metal, as many with one d electron or a mixed valence are.", "Coordinates of k are in the reciprocal axes of the conventional cell.", "The remaining notes are on the crystal's structure and ground state.", "r²SCAN+U+rVV10 can choose the wrong magnetic order, or give one to a crystal that really has none."], "caution": "The crystal's structure or ground state is in some doubt; see the notes after the results.", "structure": {"cell": {"a": 7.525, "c": 18.605}, "sites": [["Cs", "2b", 0, 0, 0.25], ["Cs", "4f", "1/3", "2/3", 0.0784], ["V", "4f", "1/3", "2/3", 0.6571], ["Br", "6h", 0.511, 0.022, 0.25], ["Br", "12k", 0.1718, 0.3436, 0.5882]], "relaxed_in": "r²SCAN+U+rVV10 (U = 1 eV on V)", "starting_structure": "a guess, made by putting other elements into another crystal's structure, and relaxing or resizing it with learned potentials"}, "values": {"band_gap_eV": 2.25, "gap_type": "indirect", "valence_top_at": "M", "conduction_bottom_at": "Γ", "least_direct_gap_eV": 2.43, "least_direct_gap_at": "near k = (0.22, 0, 0)", "sizes_of_the_largest_moments_within_atomic_spheres_μB": {"V": 1.81}}, "ground_state": {"method": "r²SCAN+U+rVV10", "program": "dft", "energy_above_hull_meV_per_atom": 0, "band_gap_eV": 1.03, "magnetic_order": "ferromagnetic", "kind_of_order_is_decided_in_this_method": false}, "notes_on_the_results": {"notes": ["Both edges belong to the majority spin.", "The remaining notes are on the crystal's structure and ground state.", "The magnetic order is undecided, since the lowest states are too close to rank with confidence.", "The gap depends on the order: in r²SCAN+U+rVV10 and on the same k-points, another state, with opposed spins and no net moment, has a gap that is 0.17 eV wider."]}, "run_times": {"this_property": ["HSE06 single point with band energies (28 atoms, 18 k-points, bands at 3 k-points, spin-polarised): 80 s on 32 vCPUs (Intel Xeon)."]}}